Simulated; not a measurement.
{"formula": "Zn2WMoN4", "space_group": "P-6m2", "property": "effective masses", "method": {"name": "r²SCAN without spin–orbit coupling or phonons, as the bare bands' conductivity masses, averaged over each edge's carriers at 300 K", "program": "The DFT code and BoltzTraP2 26.3.1"}, "notes": ["A carrier's mass is the harmonic mean over directions.", "The distance to the next band is the least at one k-point, among the states within 0.1 eV of the edge.", "Spin–orbit coupling on its heavy atoms can change the masses markedly.", "Coordinates of k are in the reciprocal axes of the conventional cell."], "caution": "Some of these results are doubtful; see the notes after them.", "structure": {"cell": {"a": 2.904, "c": 10.731}, "sites": [["Zn", "2g", 0, 0, 0.2511], ["W", "1c", "1/3", "2/3", 0], ["Mo", "1f", "2/3", "1/3", 0.5], ["N", "2h", "1/3", "2/3", 0.3797], ["N", "2i", "2/3", "1/3", 0.1209]], "relaxed_in": "r²SCAN", "starting_structure": "a calculated one from the Open Quantum Materials Database"}, "values": {"electron_mass_mₑ": 0.53, "electron_masses_by_direction_mₑ": {"in the ab plane": 0.6, "along c": 0.42}, "electron_density_of_states_mass_mₑ": 1.7, "effective_density_of_conduction_states_at_300_K_per_cm3": 5.7e+19, "conduction_bottom_at": "near k = (0.15, 0.15, 0)", "distance_to_the_next_conduction_band_eV": 1.02, "hole_mass_mₑ": 0.75, "hole_masses_by_direction_mₑ": {"in the ab plane": 0.7, "along c": 0.85}, "hole_density_of_states_mass_mₑ": 0.74, "effective_density_of_valence_states_at_300_K_per_cm3": 1.6e+19, "valence_top_at": "Γ", "distance_to_the_next_valence_band_eV": 1.05}, "ground_state": {"method": "r²SCAN", "program": "dft", "energy_above_hull_meV_per_atom": 51, "magnetic_order": "none"}, "notes_on_the_results": {"notes": ["The gap of these bands, 0.45 eV, is well under HSE06's with spin–orbit coupling, 0.89, so their edges may be other states than the real ones, or have other shapes.", "The remaining notes are on the crystal's structure and ground state.", "In r²SCAN, a gap as narrow as this crystal's is often half the real one, or less."], "on_the_method": {"known_error": "These bands' gap is far from HSE06's, which our tests don't cover, and a light band's mass can then be off by a factor of two or more."}}, "run_times": {"this_property": ["r²SCAN single point with band energies, 6 runs (8 atoms, 363 k-points): from 6 s (bands at 1 k-point) to 21 s (bands at 320 k-points) on 4 vCPUs (AMD EPYC), summing to 79 s.", "BoltzTraP2, band interpolation and Boltzmann transport (8 atoms, 2 bands, 388 irreducible k-points): 7 s on 4 vCPUs (AMD EPYC).", "Together these used 5.7 vCPU-minutes."]}}